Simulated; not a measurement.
{"formula": "Bi2Se3", "space_group": "R-3m", "property": "a dopant's or impurity's charge states, levels and formation energy", "of": {"defect": "P on Se's site", "site": ["Se", "6c", 0, 0, 0.2143]}, "series": ["Guests on Se's site in Bi2Se3 (R-3m)", "P on Se's site in different crystals"], "results": {"r²SCAN+rVV10": {"method": {"name": "r²SCAN+rVV10 supercell at one k-point, searched from several starting structures in PBEsol, corrected for its size, and set against HSE06's band edges, with the energies of the states that are stable or nearly so from a larger supercell of 95 atoms at four k-points", "program": "VASP 6.6.1 for the supercells and the alignment of the band edges, and our DFT code for the host's permittivities, gap in HSE06 and competing phases, with our own scripts for the search, the relaxations and the size correction", "known_error": "As it's run here, 23 levels of single acceptors were 0.20 eV from measured ones on average, or 48% of their mean depth, and mostly too deep. It gave no value for 1 more, which may be the harder ones. For impurities of all sorts it missed our pass mark in Ge, since it lacked over a fifth of the levels and it often mistook the change from one guest to another: 29 levels were 24% of the gap off on average, and mostly too high. The tests of the method as it's run here weren't blind: the calculation, and our rules for which values count, were refined after results on those cases had been seen, though nothing was fitted to them. With earlier builds and no larger supercell, a blind test missed our pass mark on 15 acceptors, whose depths were 0.20 eV from measured ones on average (75% of the mean depth), and mostly too large. Formation energies were checked only for 8 interstitial 3d metals in Si, and were 0.43 eV (16%) from measured ones on average, and mostly too low.", "formation_energies": "They are VASP's, all lowered by 0.03 eV, which is our DFT code's difference from it on single points at a charge of −1, each with its own elements. That is because VASP's PAW files here are lighter."}, "values": {"host_band_gap_in_HSE06_eV": 0.81, "stable_charges": [5, -1], "further_charges_may_be_stable": true, "transition_levels": [{"charges": "+5/-1", "above_valence_band_eV": 0.16, "below_conduction_band_eV": 0.65}], "formation_energy_with_fermi_level_at_valence_band_top_eV": {"+5": 0.27, "+4": 0.82, "+3": 0.92, "+2": 1.3, "+1": 1.06, "-1": 1.22}, "formation_energy_with_fermi_level_in_mid_gap_eV": 0.81, "growth_for_these_energies": {"favours_the_defect": "most", "chemical_potentials_from_elements_at_0_K_eV": {"P": 0.0, "Se": -0.73}, "in_equilibrium_with": ["elemental Bi", "elemental P"]}}, "bader_charges": {"method": "Bader's partition of r²SCAN+rVV10's density in our DFT code, on VASP's structures and spins, in units of e. They are usually much smaller than formal charges.", "by_the_cell's_charge": {"+5": {"guest": 0.37, "atom_that_it_replaces": -0.66, "nearest_neighbours": [{"element": "Se", "count": 3, "mean_charge": -0.45, "in_the_perfect_crystal": -0.66}]}, "−1": {"guest": -0.67, "atom_that_it_replaces": -0.66, "nearest_neighbours": [{"element": "Bi", "count": 3, "mean_charge": 0.98, "in_the_perfect_crystal": 1.11}]}}}, "second_code": {"method": "Our DFT code repeated the stable states in r²SCAN+rVV10 as single points on VASP's structures and spins, with its own PAW files and its own energies of the elements. It then searched each for a lower electronic state, with the spin free and the atoms held. The structures, the band edges, any change in a larger supercell and any hydrogen-like estimate are taken from the first calculation, so those aren't checked.", "levels_above_valence_band": {"(+5/−1)": {"VASP_eV": 0.16, "dft_eV": 0.17, "difference_as_percent_of_the_gap": 1.7}}, "formation_energy_from_the_elements_in_mid_gap": {"VASP_eV": 1.57, "dft_eV": 1.54, "difference_as_percent": -1.7}, "search_by_charge": {"+5": "It found no state more than 0.05 eV lower.", "−1": "It found no state more than 0.05 eV lower."}}}, "HSE06": {"method": {"name": "HSE06 supercell at one k-point, with the atoms relaxed from where r²SCAN+rVV10 left them after a search in PBEsol, and corrected for its size, with r²SCAN+rVV10's changes of energy in a larger supercell of 95 atoms at four k-points", "program": "Our DFT code, after the semilocal runs in VASP 6.6.1, with our own scripts for the search, the relaxations and the size correction", "known_error": "As it's run here, 22 levels of single acceptors were 0.12 eV from measured ones on average, or 29% of their mean depth. It gave no value for 2 more, which may be the harder ones. For impurities of all sorts it missed our pass mark in Ge, since it lacked over a fifth of the levels and it often mistook the change from one guest to another: 30 levels were 24% of the gap off on average, and mostly too high. The tests of the method as it's run here weren't blind: the calculation, and our rules for which values count, were refined after results on those cases had been seen, though nothing was fitted to them."}, "values": {"host_band_gap_eV": 0.84, "stable_charges": [5, -1], "further_charges_may_be_stable": true, "transition_levels": [{"charges": "+5/-1", "above_valence_band_eV": 0.3, "below_conduction_band_eV": 0.54}]}}, "DD-RSH-CAM": {"method": {"name": "DD-RSH-CAM supercell at one k-point, with the atoms relaxed from where r²SCAN+rVV10 left them after a search in PBEsol, and corrected for its size, with r²SCAN+rVV10's changes of energy in a larger supercell of 95 atoms at four k-points", "program": "Our DFT code, after the semilocal runs in VASP 6.6.1, with our own scripts for the search, the relaxations and the size correction", "known_error": "As it's run here, 20 levels of single acceptors were 0.53 eV from measured ones on average, or 122% of their mean depth, and mostly too deep. We count that as a miss. It gave no value for 4 more, which may be the harder ones. For impurities of all sorts it missed our pass mark in Ge, since it lacked over a fifth of the levels and it often mistook the change from one guest to another: 30 levels were 23% of the gap off on average, and mostly too high. The tests of the method as it's run here weren't blind: the calculation, and our rules for which values count, were refined after results on those cases had been seen, though nothing was fitted to them."}, "values": {"host_band_gap_eV": 0.75, "stable_charges": [5, -1], "further_charges_may_be_stable": true, "transition_levels": [{"charges": "+5/-1", "above_valence_band_eV": 0.21, "below_conduction_band_eV": 0.54}]}}}, "agreement": "The functionals r²SCAN+rVV10, HSE06 and DD-RSH-CAM agree that this defect can turn positive (a donor level) or negative (an acceptor level), and that it is stable at a charge of +5 and −1. A level counts here however deep it is, and needn't dope the crystal. Further charges may be stable in each. The one level that can be compared is (+5/−1): r²SCAN+rVV10, HSE06 and DD-RSH-CAM put it 20%, 36% and 28% of the way up their gaps, and differ by 16% of the gap. These results aren't independent: the hybrids start from r²SCAN+rVV10's structures and spins, or from each other's, and try no other charge, and r²SCAN+rVV10 takes HSE06's band edges.", "formation_energy_from_the_elements_in_mid_gap": {"about": "The guest comes from its element at 0 K, and any atom that it replaces returns to its own, so no compound limits their chemical potentials. The Fermi level is in the middle of HSE06's gap, and each method has its own lowest charge there. The elements have r²SCAN's structures and magnetic orders in each method, but for weak moments and moves worth under 0.05 eV, and any change that r²SCAN found in a larger supercell is added in each. Unless it's noted otherwise, the r²SCAN and rev-vdW-DF2 values are VASP's, shifted by our DFT code's difference from it on single points in r²SCAN. The HSE06 value comes from the same code and supercells as its levels, with no dispersion forces. The rev-vdW-DF2 value comes from single points in VASP on r²SCAN's structures and spins, at each charge within 0.5 eV of the lowest in r²SCAN. HSE06's and rev-vdW-DF2's formation energies haven't been checked against measurements.", "r²SCAN+rVV10": {"program": "VASP, shifted towards our DFT code", "charge": -1, "energy_eV": 1.54}, "HSE06": {"program": "our DFT code", "charge": -1, "energy_eV": 1.56, "by_charge_with_fermi_level_at_valence_band_top_eV": {"+5": 0.18, "−1": 1.98}}, "rev-vdW-DF2": {"program": "VASP, shifted towards our DFT code", "charge": -1, "energy_eV": 1.43}, "agreement": {"on_the_sign": "they agree", "spread_eV": 0.13, "spread_as_percent_of_the_mean_size": 9}}, "explaining_quantities": {"about": "These are for the first supercell, and the charges that came out stable, except those whose energy is only an estimate. Each functional relaxes from the last one's structure, and stops once it's predicted to gain under 8 meV more (16 in r²SCAN, after its first step), so distances may be a few hundredths of an Å off its own minimum, or still the last one's. One k-point can split bonds that should be equal, by as much as 6% for a soft centre in a narrow gap, and so a splitting of that size doesn't show a real distortion. A guest's move off its site may be false too. Orbitals are Kohn–Sham ones at the supercell's one k-point, which misses the band edges, and count from that functional's own valence-band top with no correction for the cell's charge, so they aren't transition levels. The nearest atoms needn't all be bonded.", "host_band_edges_on_r²SCAN+rVV10's_structure_with_the_mean_potentials_aligned": {"r²SCAN+rVV10": {"valence_band_top_eV": 0.0, "conduction_band_bottom_eV": 0.59}, "HSE06": {"valence_band_top_eV": -0.17, "conduction_band_bottom_eV": 0.64}}, "host_static_permittivity_in_r²SCAN_principal_values": [14.5, 81.7, 81.7], "r²SCAN+rVV10": {"moments_and_shares": "within VASP's atomic spheres", "nearest_atoms_of_the_replaced_atom_Å": {"Bi": [2.84, 2.85, 2.86]}, "by_charge": {"+5": {"nearest_atoms_Å": {"Se": [2.26, 2.29, 2.32]}, "guest_off_its_site_Å": 2.28, "largest_move_of_a_host_atom_Å": 0.37, "the_cell's_moment_μB": 0, "highest_filled_orbital": {"eV": -0.28, "percent_on_the_guest": 0}, "lowest_empty_orbital": {"eV": 0.76, "percent_on_the_guest": 6}}, "-1": {"no_atom_moved_in_this_functional": true, "nearest_atoms_Å": {"Bi": [2.7, 2.71, 2.73]}, "guest_off_its_site_Å": 0.05, "largest_move_of_a_host_atom_Å": 0.17, "the_cell's_moment_μB": 0, "highest_filled_orbital": {"eV": -0.18, "percent_on_the_guest": 12}, "lowest_empty_orbital": {"eV": 1.12, "percent_on_the_guest": 1}}}}, "HSE06": {"moments_and_shares": "Hirshfeld's and Voronoi's, in our DFT code", "nearest_atoms_of_the_replaced_atom_Å": {"Bi": [2.84, 2.84, 2.85]}, "by_charge": {"+5": {"nearest_atoms_Å": {"Se": [2.24, 2.27, 2.29]}, "guest_off_its_site_Å": 2.27, "largest_move_of_a_host_atom_Å": 0.42, "the_cell's_moment_μB": 0, "highest_filled_orbital": {"eV": -0.27, "percent_on_the_guest": 0}, "lowest_empty_orbital": {"eV": 1.25, "percent_on_the_guest": 6}}, "-1": {"no_atom_moved_in_this_functional": true, "nearest_atoms_Å": {"Bi": [2.69, 2.7, 2.71]}, "guest_off_its_site_Å": 0.05, "largest_move_of_a_host_atom_Å": 0.17, "the_cell's_moment_μB": 0, "highest_filled_orbital": {"eV": -0.17, "percent_on_the_guest": 16}, "lowest_empty_orbital": {"eV": 1.4, "percent_on_the_guest": 1}}}}, "DD-RSH-CAM": {"moments_and_shares": "Hirshfeld's and Voronoi's, in our DFT code", "nearest_atoms_of_the_replaced_atom_Å": {"Bi": [2.84, 2.84, 2.85]}, "by_charge": {"+5": {"nearest_atoms_Å": {"Se": [2.25, 2.28, 2.3]}, "guest_off_its_site_Å": 2.27, "largest_move_of_a_host_atom_Å": 0.4, "the_cell's_moment_μB": 0, "highest_filled_orbital": {"eV": -0.29, "percent_on_the_guest": 0}, "lowest_empty_orbital": {"eV": 1.08, "percent_on_the_guest": 7}}, "-1": {"no_atom_moved_in_this_functional": true, "nearest_atoms_Å": {"Bi": [2.7, 2.7, 2.72]}, "guest_off_its_site_Å": 0.05, "largest_move_of_a_host_atom_Å": 0.17, "the_cell's_moment_μB": 0, "highest_filled_orbital": {"eV": -0.2, "percent_on_the_guest": 15}, "lowest_empty_orbital": {"eV": 1.3, "percent_on_the_guest": 1}}}}}, "structure": {"host": {"relaxed_in": "r²SCAN+rVV10", "relaxed_by": "our DFT code", "cell": {"a": 4.145, "c": 29.28}, "sites": [["Bi", "6c", 0, 0, 0.3994], ["Se", "3a", 0, 0, 0], ["Se", "6c", 0, 0, 0.2143]], "starting_structure": "a measured one from the Crystallography Open Database"}, "defect_in_r²SCAN+rVV10": {"supercell_vectors_Å": [[-10.362, 3.589, 0.0], [-4.145, -4.786, -9.76], [-6.217, -5.982, 9.76]], "the_16_nearest_atoms_from_the_guest_by_charge_Å": {"+5": [["Se", -1.99, -0.96, 0.48], ["Se", -0.21, 0.09, -2.28], ["Se", -0.19, 2.25, 0.53], ["Bi", 1.98, 1.35, 2.35], ["Bi", -0.24, -2.49, 2.39], ["Bi", -2.3, 1.36, 2.36], ["Se", -0.21, 0.05, 4.16], ["Bi", 2.0, 1.29, -3.69], ["Se", 3.93, 0.05, -2.12], ["Se", 1.87, -3.53, -2.11], ["Bi", -0.17, -2.54, -3.77], ["Se", 3.92, 2.4, 0.62], ["Se", 1.9, 3.67, -2.15], ["Bi", -2.49, 1.35, -3.76], ["Se", -2.24, -3.56, -2.17], ["Se", -0.24, -4.69, 0.62]], "-1": [["Bi", -1.96, -1.11, 1.5], ["Bi", 1.96, -1.12, 1.5], ["Bi", 0.0, 2.28, 1.5], ["Se", 0.01, -2.37, -2.75], ["Se", -2.06, 1.21, -2.75], ["Se", 2.1, 1.22, -2.74], ["Se", -2.09, 3.57, 0.04], ["Se", -2.05, -3.59, 0.05], ["Se", 4.14, 0.02, 0.03], ["Se", 2.09, 3.58, 0.04], ["Se", -4.14, 0.02, 0.04], ["Se", 2.06, -3.6, 0.05], ["Se", 0.01, -2.38, 3.53], ["Se", -2.06, 1.22, 3.53], ["Se", 2.09, 1.22, 3.53], ["Bi", 2.09, -1.18, -4.29]]}}}, "notes": {"on all the methods": ["Charges from +5 to −1 were calculated, in a supercell of 50 atoms whose images lie 11.0 Å apart. There, at one mean-value k-point, away from Γ, VASP relaxed 114 defect structures with PBEsol, and then, with r²SCAN+rVV10, the best at each charge that the defect held. A relaxation stops, often at its first step in the second functional, once it is predicted to gain under 4 meV more in the first or 8 meV in the second (16 after its first step), and that gain is counted. One that runs out of steps may have up to 50 meV left. The size correction (after Kumagai and Oba) uses a static permittivity of 15 to 82 by axis. Of the structures in PBEsol, 56 began from random distortions on the reported site, at charges of +5, +4, +3, +1, 0 and −1, and 17 of these came to no usable end. Where PBEsol left other forms near the best there, the lowest few were relaxed in r²SCAN+rVV10 too. Last, twelve in PBEsol began from the best structure of a nearby charge. That stage found no clearly lower state that is counted. Since the first supercell's size can decide between close structures, two more of them, at a charge of +5, were relaxed in r²SCAN+rVV10 in a larger one too. No clearly lower state came of that. Each of two sites of Se had its own search through the charges. The numbers here are for the site Se2, on which the defect costs least in r²SCAN+rVV10, to within 0.05 eV, at a charge of +5.", "The levels on the other site are only for information, and are from r²SCAN+rVV10's energies in the first supercell, counted from HSE06's valence-band top. On Se1 it costs 0.02 eV less in mid-gap, and has (0/−1) shallow, under 0.01 eV from the valence-band top by a hydrogen-like model.", "No charge more positive than +5 was calculated, though it may reach one, so a level may be missing, and the formation energy too high.", "At a charge of +5 it has moved so far that it is really an interstitial beside a vacancy.", "Only the nearest neighbours are listed, so longer bonds may be left out.", "An element's sites are numbered in the order in which the structure lists them.", "Every value leaves out spin–orbit coupling, which in r²SCAN+rVV10 narrows the host's gap by 0.55 eV (91%).", "The host was relaxed with its symmetry kept. On a coarser k-mesh that both codes took, VASP's gap with the supercell's PAW files differs from our DFT code's in HSE06 by +0.001 eV (+0.1%), and in DD-RSH-CAM by +0.022 eV (+3.0%).", "DD-RSH-CAM's share of exact exchange comes from the electronic permittivity in r²SCAN, and wasn't made self-consistent. Fitted to the screening in the random-phase approximation on r²SCAN's bands, its inverse range is 1.19 Å⁻¹.", "Spin–orbit coupling closes the host's gap in r²SCAN, or nearly does, and may invert its bands, so that gap's change may understate how far the edges move.", "The search can still miss a lower structure. In 91 settled defects of a random sample, twelve further random starting structures at each charge that they held lowered the least energy at some Fermi level by over 0.1 eV in 11, in r²SCAN's first supercell. The median of those falls was 0.4 eV (17% of the gap), and the largest 1.9 eV. Counting unstable charges too, 27 of 424 states fell by over 0.1 eV. This record's values include no such further random structures.", "To scale any error here, 0.1 eV is 12% of this crystal's gap in HSE06. The tests and other runs of ours that the methods' notes cite mostly used earlier builds of the programs."], "on r²SCAN+rVV10": ["Aligned by the mean electrostatic potential, HSE06's valence-band top lies 0.17 eV below r²SCAN+rVV10's, and its conduction-band bottom 0.05 eV above r²SCAN+rVV10's, whose gap is 0.59 eV with the supercell's settings. Unless it is said below, a deep level stays put while those edges move, so its depth changes by that edge's shift.", "With r²SCAN+rVV10, VASP also relaxed the states that are stable or nearly so in a larger supercell, of 95 atoms whose images lie 14.3 Å apart, and corrected them likewise. That changed their energies by +0.68 eV at +5, +0.59 eV at +4, +0.54 eV at +3, +0.27 eV at +2, +0.31 eV at +1, +0.04 eV at 0 and +0.01 eV at −1. In that cell they and the perfect crystal were last relaxed with four k-points in place of one, which by itself changed their energies by up to 0.25 eV, except that a state with a trapped or a widely spread carrier kept one, and takes that change from a state without it. The results include those changes, while the structures are the first cell's. Any other charge takes the change of the nearest one that was repeated. Counting from the valence-band top, the first cell alone gave (+5/−1) at 0.27 eV. A still larger cell might move (+5/−1) by up to as much again, either way.", "The level (+5/−1) takes more than one electron at once (negative U), and there the charge +4 lies 0.39 eV higher, +3 lies 0.34 eV higher, +2 lies 0.56 eV higher, +1 lies 0.16 eV higher and 0 lies 0.16 eV higher by a hydrogen-like estimate.", "At a charge of −1, it has 3 Bi at 2.71 Å, where Se had 3 Bi at 2.85 Å. At a charge of +5, it has 3 Se at 2.26 to 2.32 Å, where Se had 3 Bi at 2.85 Å (of which 3 Bi are now 3.36 to 5.22 Å away), and lies 2.3 Å off the site.", "At a charge of +1 it or the atoms near it can rearrange, but the best such structure that was found misses being stable by 0.16 eV where it comes nearest: it has 1 Se at 2.31 Å and 2 Bi at 2.75 to 2.82 Å, where Se had 3 Bi at 2.85 Å (of which 1 Bi is now 3.43 Å away), and lies 0.5 Å off the site, and one Se atom has moved 0.9 Å towards the defect's site.", "That near the valence-band top, and at so high a charge, (+5/−1) may not lie in the gap at all, given the error of the correction for the cell's size. At a charge of +5 the correction for the cell's size is 0.1 eV. It takes the charge as a point, and hasn't been tested here at so high a charge, so what rests on that state is less sure than usual.", "The chemical potentials rest on energies at 0 K in r²SCAN+rVV10, by our DFT code, of the elements, the host and any competing phases, each relaxed within its symmetry and searched for lower magnetic states in small cells. Those phases were picked from lists of known and predicted crystals by earlier calculations and learned potentials' estimates, so one may have been missed. Unmeasured cells that seem to be only the host with a little of the guest weren't counted."], "on HSE06": ["Our DFT code then relaxed the perfect cell and seven of the defect's structures in HSE06, on the same lattice but without dispersion forces. The perfect cell's atoms moved by up to 0.03 Å, which gained 0.04 eV, and the defect's structures were given the same moves beforehand. The valence-band top and the gap of 0.84 eV are HSE06's by our DFT code for the crystal's own cell, whose atoms were relaxed likewise, but on a k-mesh and with its symmetry kept. That widened the gap by 0.03 eV.", "At each structure's end our DFT code searched for a lower electronic state, with the net spin free. The atoms were held in that search, so it can miss a state that is lower only once they have moved. For the states that count it found none more than 0.03 eV lower.", "With r²SCAN+rVV10, VASP also relaxed the states that are stable or nearly so in a larger supercell, of 95 atoms whose images lie 14.3 Å apart, and corrected them likewise. That changed their energies by +0.68 eV at +5, +0.59 eV at +4, +0.54 eV at +3, +0.27 eV at +2, +0.31 eV at +1, +0.04 eV at 0 and +0.01 eV at −1. In that cell they and the perfect crystal were last relaxed with four k-points in place of one, which by itself changed their energies by up to 0.25 eV, except that a state with a trapped or a widely spread carrier kept one, and takes that change from a state without it. HSE06 wasn't run in that cell, and its energies at those charges are given the same changes. A still larger cell might move a level by up to as much again, either way. Any other charge takes the change of the nearest one that was repeated.", "As the Fermi level rises through the gap, the defect's charge goes from +5 to −1. (+5/−1) lies 0.30 eV above the valence-band top and 0.54 eV below the conduction-band bottom. It takes more than one electron at once (negative U), and there the charge +4 lies 0.40 eV higher, +3 lies 0.36 eV higher, +2 lies 0.61 eV higher, +1 lies 0.17 eV higher and 0 lies 0.30 eV higher by a hydrogen-like estimate.", "Counting from the valence-band top, the study from r²SCAN+rVV10's energies, in HSE06's gap of 0.81 eV on r²SCAN's structure, has (+5/−1) at 0.16 eV.", "At a charge of −1, it has 3 Bi at 2.70 Å, where Se had 3 Bi at 2.84 Å. At a charge of +5, it has 3 Se at 2.24 to 2.29 Å, where Se had 3 Bi at 2.84 Å (of which 3 Bi are now 3.36 to 5.23 Å away), and lies 2.3 Å off the site.", "At a charge of +1 it can rearrange, but the best such structure that was found misses being stable by 0.17 eV where it comes nearest: it has 1 Se at 2.28 Å and 2 Bi at 2.73 to 2.79 Å, where Se had 3 Bi at 2.84 Å (of which 1 Bi is now 3.50 Å away), and lies 0.6 Å off the site, and one Se atom has moved 0.9 Å towards the defect's site.", "The defect's own relaxation in HSE06 gained 0.06 eV at +5, 0.06 eV at +4, 0.06 eV at +3, 0.05 eV at +2, 0.04 eV at +1, 0.00 eV at 0 and 0.00 eV at −1.", "That near the valence-band top, and at so high a charge, (+5/−1) may not lie in the gap at all, given the error of the correction for the cell's size. At a charge of +5 the correction for the cell's size is 0.3 eV. It takes the charge as a point, and hasn't been tested here at so high a charge, so what rests on that state is less sure than usual."], "on DD-RSH-CAM": ["Our DFT code then relaxed the perfect cell and seven of the defect's structures in DD-RSH-CAM, on the same lattice but without dispersion forces. The perfect cell's atoms moved by up to 0.01 Å, which gained 0.01 eV, and the defect's structures were given the same moves beforehand. The valence-band top and the gap of 0.75 eV are DD-RSH-CAM's by our DFT code for the crystal's own cell, whose atoms were relaxed likewise, but on a k-mesh and with its symmetry kept. That widened the gap by 0.02 eV. DD-RSH-CAM's share of exact exchange falls from 100% at short range to 6% at long range, which is the inverse of the crystal's electronic permittivity, and is half way between at 0.4 Å.", "At each structure's end our DFT code searched for a lower electronic state, with the net spin free. The atoms were held in that search, so it can miss a state that is lower only once they have moved. For the states that count it found none more than 0.03 eV lower.", "With r²SCAN+rVV10, VASP also relaxed the states that are stable or nearly so in a larger supercell, of 95 atoms whose images lie 14.3 Å apart, and corrected them likewise. That changed their energies by +0.68 eV at +5, +0.59 eV at +4, +0.54 eV at +3, +0.27 eV at +2, +0.31 eV at +1, +0.04 eV at 0 and +0.01 eV at −1. In that cell they and the perfect crystal were last relaxed with four k-points in place of one, which by itself changed their energies by up to 0.25 eV, except that a state with a trapped or a widely spread carrier kept one, and takes that change from a state without it. DD-RSH-CAM wasn't run in that cell, and its energies at those charges are given the same changes. A still larger cell might move a level by up to as much again, either way. Any other charge takes the change of the nearest one that was repeated.", "As the Fermi level rises through the gap, the defect's charge goes from +5 to −1. (+5/−1) lies 0.21 eV above the valence-band top and 0.54 eV below the conduction-band bottom. It takes more than one electron at once (negative U), and there the charge +4 lies 0.36 eV higher, +3 lies 0.35 eV higher, +2 lies 0.54 eV higher, +1 lies 0.16 eV higher and 0 lies 0.20 eV higher by a hydrogen-like estimate.", "Counting from the valence-band top, the study from r²SCAN+rVV10's energies, in HSE06's gap of 0.8 eV, has (+5/−1) at 0.16 eV. That puts (+5/−1) 0.65 eV below HSE06's conduction-band bottom.", "At a charge of −1, it has 3 Bi at 2.71 Å, where Se had 3 Bi at 2.85 Å. At a charge of +5, it has 3 Se at 2.25 to 2.30 Å, where Se had 3 Bi at 2.85 Å (of which 3 Bi are now 3.35 to 5.22 Å away), and lies 2.3 Å off the site.", "At a charge of +1 it can rearrange, but the best such structure that was found misses being stable by 0.16 eV where it comes nearest: it has 1 Se at 2.30 Å and 2 Bi at 2.74 to 2.80 Å, where Se had 3 Bi at 2.85 Å (of which 1 Bi is now 3.45 Å away), and lies 0.6 Å off the site, and one Se atom has moved 0.9 Å towards the defect's site.", "The defect's own relaxation in DD-RSH-CAM gained 0.03 eV at +5, 0.03 eV at +4, 0.03 eV at +3, 0.03 eV at +2, 0.02 eV at +1, 0.00 eV at 0 and 0.00 eV at −1.", "That near the valence-band top, and at so high a charge, (+5/−1) may not lie in the gap at all, given the error of the correction for the cell's size. At a charge of +5 the correction for the cell's size is 0.3 eV. It takes the charge as a point, and hasn't been tested here at so high a charge, so what rests on that state is less sure than usual."]}, "run_times": ["HSE06 single point, with a search for lower states, in our DFT code (50 atoms): 181 s on 8 vCPUs (AMD EPYC).", "HSE06 relaxation, with a search for lower states, in our DFT code, 8 runs (50 atoms): 203 to 1,104 s each on 8 vCPUs (AMD EPYC, Intel Xeon).", "HSE06 band edges of the host in our DFT code (5 atoms): 5 s on 16 vCPUs (AMD EPYC).", "HSE06 relaxation of the host's own cell in our DFT code (5 atoms): 45 s on 8 vCPUs (Intel Xeon).", "HSE06 band edges of the host in our DFT code (5 atoms): 14 s on 8 vCPUs (AMD EPYC).", "DD-RSH-CAM single point, with a search for lower states, in our DFT code (50 atoms): 342 s on 8 vCPUs (AMD EPYC).", "DD-RSH-CAM relaxation, with a search for lower states, in our DFT code, 8 runs (50 atoms): 187 to 922 s each on 8 vCPUs (AMD EPYC, Intel Xeon).", "DD-RSH-CAM band edges of the host in our DFT code, 2 runs (5 atoms): 8 to 17 s each on 16 vCPUs (AMD EPYC, Intel Xeon).", "DD-RSH-CAM relaxation of the host's own cell in our DFT code (5 atoms): 32 s on 8 vCPUs (AMD EPYC).", "HSE06 single point of a reference in our DFT code, 2 runs (3 to 4 atoms): 9 to 17 s each on 8 vCPUs (AMD EPYC).", "r²SCAN+rVV10 single point, with a search for lower states, in our DFT code, 3 runs (50 atoms): 60 to 277 s each on 8 vCPUs (AMD EPYC, Intel Xeon).", "r²SCAN+rVV10 single point of a reference in our DFT code, 2 runs (3 to 4 atoms): 3 to 10 s each on 8 vCPUs (AMD EPYC, Intel Xeon)."]}